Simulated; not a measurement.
{"formula": "MnNiIr2", "space_group": "I-4m2", "property": "magnetic ground state among collinear orders", "method": {"name": "r²SCAN", "program": "dft", "known_error": "On metals of V to Ni other than oxides and halides in our tests, it told rightly whether a magnet has a net moment or is an antiferromagnet in 82 of 96, made strong magnets' net moments 14% too large on average, and gave moments to 13 of 22 that have no magnetic order. Its competing phases and elements may have used any of our builds. Put on one zero, their energies agreed within 0.13 meV per atom in nine of ten, but about one magnetic run in fifty ended in another state."}, "notes": ["The moments are spins alone, and a site's is that within a sphere whose radius is about 0.4 of its atom's shortest bond.", "A label such as Ir1 counts that element's sites, in the structure's order.", "The values with spin–orbit coupling rest on a further run, with no atom moved and the spins started along c. All the others leave it out.", "Plain r²SCAN's moments in the antiferromagnetic metals that we tested were about right where the measured ones are large, but 1 to 2 μB too high where those are about 2 μB or less. Plain r²SCAN also gives moments, small or large, to many metals that have no magnetic order."], "caution": "Some of these results are doubtful; see the notes after them.", "structure": {"cell": {"a": 3.697, "c": 7.645}, "sites": [["Mn", "2a", 0, 0, 0], ["Ni", "2c", 0, 0.5, 0.25], ["Ir", "2b", 0, 0, 0.5], ["Ir", "2d", 0, 0.5, 0.75]], "relaxed_in": "r²SCAN", "starting_structure": "a calculated one from the Alexandria database"}, "values": {"magnetic_order": "antiferromagnetic", "kind_of_order_is_decided_in_this_method": true, "net_moment_μB_per_formula_unit": 0.0, "site_moments_μB": {"Mn": [3.48, -3.48], "Ir1": [0.17, -0.17]}, "with_spin_orbit": {"sizes_of_spin_moments_μB": {"Mn": 3.47, "Ir": {"from": 0.0, "to": 0.14}}}, "without_it_on_the_same_k_points": {"sizes_of_spin_moments_μB": {"Mn": 3.47, "Ir": {"from": 0.0, "to": 0.17}}}, "list_of_orders": [{"order": "the ground state's order (spins opposed in none of the Mn–Mn pairs at 3.70 Å and all at 4.61 Å)", "energy_meV_per_magnetic_atom": -38}, {"order": "parallel spins", "energy_meV_per_magnetic_atom": 0}, {"order": "spins opposed in all of the Mn–Mn pairs at 3.70 Å and half at 4.61 Å", "energy_meV_per_magnetic_atom": 23}, {"order": "spins opposed in half of the Mn–Mn pairs at 3.70 Å and 1/4 at 4.61 Å", "energy_meV_per_magnetic_atom": 37}]}, "ground_state": {"method": "r²SCAN", "program": "dft", "energy_above_hull_meV_per_atom": 59}, "notes_on_the_results": {"notes": ["By their coarse meshes of k-points, the list's energies can be several meV off.", "Spins are parallel out to 3.70 Å, and opposed in all of the Mn–Mn pairs at 4.63 Å and in none at 5.23 Å. The spins form alternating (001) layers, 3.8 Å apart.", "This is the lowest state found from seven collinear starts. The list's distances and energies, per Mn, are from rougher runs with fewer k-points, on the structure relaxed from parallel spins. With the two compared states relaxed and with the full k-points, this state lies 36 meV per Mn below parallel spins. The list leaves out further states, from +40 up."]}}